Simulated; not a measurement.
{"formula": "HgMnPoO6", "space_group": "P312", "property": "relaxed structure and formation energy", "method": {"name": "r²SCAN", "program": "our DFT code", "known_error": "On oxides and halides in our tests, it missed measured formation enthalpies by 0.07 eV per atom and volumes by 1% on average."}, "notes": ["DFT took every step of the relaxation. No distortion of lower symmetry was looked for, except any that an order of spins or orbitals brings, so the crystal may be unstable against one.", "The values with spin–orbit coupling rest on a further run, with no atom moved and the spins started along c. All the others leave it out. In our tests on six compounds, our DFT code and VASP differed by 0.01 eV per atom on average in the coupling's effect on the formation energy.", "The hull is built from a list of measured and predicted phases of these elements, in the same method. Most of those were relaxed by a learned potential and then loosely by DFT, which in a few left the potential's cell as it was.", "In our tests the cohesive energies of 22 transition metals missed by 0.4 eV per atom on average, and a compound carries its elements' errors in proportion.", "Without spin–orbit coupling, which lowers free atoms of Tl, Pb, Bi and Po, the cohesive energy is too high.", "The density takes Po's mass number as 209.", "Our list of phases has no other structure of this formula, so none was compared.", "Nearly all the compounds of Po from which the hull is built are copies of like elements' compounds, so a missing competing phase is likelier than usual.", "Polonium has no stable isotope, so this crystal is radioactive.", "Its gap is called direct or indirect in the zone of the magnetic cell, which is twice as large as the crystal's primitive cell and folds its bands.", "r²SCAN can choose the wrong magnetic order, or give one to a crystal that really has none."], "caution": "Some of these results are doubtful; see the notes after them.", "values": {"formation_energy_eV_per_atom": -1.016, "energy_above_hull_meV_per_atom": 126, "cohesive_energy_eV_per_atom": 3.56, "band_gap_eV": 0.63, "gap_is_direct": false, "least_direct_gap_eV": 0.73, "density_g_per_cm3": 8.01, "volume_Å3_per_atom": 12.91, "magnetic_order": "antiferromagnetic", "kind_of_order_is_decided_in_this_method": true, "net_moment_μB_per_formula_unit": 0.0, "formation_energy_with_spin_orbit_eV_per_atom": -0.932, "band_gap_with_spin_orbit_eV": 0.58, "dimensions_of_bonding": 3, "is_polar": false, "nearest_neighbours_Å": {"Mn–O": 1.9, "Po–O": 2.06, "Hg–O": 2.38}, "neighbours": {"Hg": "6 O at 2.38 Å [HgO₆ octahedron, angles 87 to 94°]", "Mn": "6 O at 1.90 Å [MnO₆ octahedron, angles 85 to 95°]", "Po": "6 O at 2.06 Å [PoO₆ octahedron, angles 77 to 95°]", "O": "1 Mn at 1.90 Å, 1 Po at 2.06 Å (Mn–O–Po 99°) and 1 Hg at 2.38 Å"}, "shortest_distances_of_other_pairs_Å": {"Mn–Po": 3.01, "Hg–Mn": 3.89, "Hg–Po": 3.89}, "lowest_mixture_of_other_formulas": [{"formula": "Mn2PoO6", "space_group": "P-31m", "share_of_atoms": 0.5, "formation_energy_eV_per_atom": -1.735, "structure_is_by_analogy": true}, {"formula": "HgO", "space_group": "Pnma", "share_of_atoms": 0.222, "formation_energy_eV_per_atom": -0.403, "structure_is_from": "the Materials Project"}, {"formula": "PoO2", "space_group": "Pbca", "share_of_atoms": 0.167, "formation_energy_eV_per_atom": -1.09, "structure_is_by_analogy": true}, {"formula": "O2", "space_group": "C2/m", "share_of_atoms": 0.111, "formation_energy_eV_per_atom": -0.028, "structure_is_from": "the Materials Project"}], "energy_above_that_mixture_meV_per_atom": 126}, "structure": {"cell": {"a": 5.222, "c": 4.921}, "sites": [["Hg", "1a", 0, 0, 0], ["Mn", "1d", "1/3", "2/3", 0.5], ["Po", "1f", "2/3", "1/3", 0.5], ["O", "6l", 0.0229, 0.3819, 0.7201]], "relaxed_in": "r²SCAN", "before_relaxation": {"source": "a guess, made by putting other elements into another crystal's structure, with its cell estimated from like compounds, by learned potentials and a fit to DFT's volumes", "space_group": "P312", "cell": {"a": 5.267, "c": 4.758}, "sites": [["Hg", "1a", 0, 0, 0], ["Mn", "1d", "1/3", "2/3", 0.5], ["Po", "1f", "2/3", "1/3", 0.5], ["O", "6l", 0.0048, 0.3774, 0.7117]]}}, "notes_on_the_results": {"notes": ["Through its 6 O, Hg shares corners with 6 Mn and 6 Po. Through its 6 O, Mn shares edges with 3 Po, and corners with 6 Hg. Through its 6 O, Po shares edges with 3 Mn, and corners with 6 Hg.", "The formation energy is relative to solid Hg, antiferromagnetic δ-Mn (lower in r²SCAN than its usual form), simple cubic Po and O₂ molecules.", "The PoO₂ in the mixture lies 73 meV per atom below a measured form, which is in space group Fm-3m (COD 1534201).", "The relaxed crystal is itself among the listed phases, one built by analogy with a form of HgMnTeO₆.", "A non-collinear magnetic order, of which none was calculated, is likely to be lower.", "Spin–orbit coupling changes the gap by at most a third, and on average narrows the direct gaps by under a third of the least one, so the bands are taken not to be inverted by it.", "Without a U, the gap in r²SCAN of a compound with moments on an open d shell can be several times too narrow."]}, "run_times": {"relaxation_and_ground_state": ["Our DFT code, r²SCAN single point, 13 runs: from 9 s (9 atoms, 5×5×5 k-mesh, light settings) to 1.8 min (9 atoms, 384 k-points, spin-polarised) on 4 vCPUs (Intel Xeon), summing to 10 min.", "Our DFT code, r²SCAN single point, 6 runs (spin-polarised): from 18 s (18 atoms, 90 k-points, light settings) to 61 s (18 atoms, 192 k-points) on 16 vCPUs (Intel Xeon), summing to 3.3 min.", "Our DFT code, r²SCAN relaxation (9 atoms, 96 k-points, spin-polarised, 9 steps): 3.0 min on 4 vCPUs (Intel Xeon).", "Our DFT code, r²SCAN relaxation, 2 runs (spin-polarised): 31 s (9 atoms, 6×6×6 k-mesh, 2 steps) and 2.4 min (18 atoms, 72 k-points, 5 steps) on 16 vCPUs (Intel Xeon).", "Our DFT code, r²SCAN single point with band energies, 4 runs (18 atoms, spin-polarised): from 17 s (60 k-points, bands at 15 k-points) to 2.6 min (192 k-points, bands at 178 k-points) on 16 vCPUs, summing to 5.3 min.", "Our DFT code, r²SCAN+SOC single point with band energies, 2 runs (18 atoms, 60 k-points): 2.6 min (bands at 15 k-points) and 18 min (with a search for the band edges over many further k-points) on 16 vCPUs (Intel Xeon).", "Together these used 9.5 vCPU-hours."]}}